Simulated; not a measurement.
{"formula": "YCu2", "space_group": "Imma", "property": "dilute substitutional solute", "of": {"solute": "Ta"}, "method": {"name": "r²SCAN supercell, relaxed in a fixed cell and corrected for its strain", "program": "dft", "known_error": "In pure non-magnetic metals, plain r²SCAN missed 22 measured heats of solution by 0.13 eV on average and up to 0.5, 32 changes of volume by 0.6 Å³ and up to 3.8, with transition metals' the worst, and 18 bindings with a vacancy by 0.07 eV and up to 0.2, and all three heats at saturation were 0.3 to 0.7 eV too high; no compound was checked."}, "notes": ["One atom of Ta took the place of one of Y or Cu in a supercell of 48 atoms that repeats every 10.0 Å, and the atoms were relaxed in the fixed cell. Each of two unlike sites was calculated."], "caution": "The crystal's structure or ground state is in some doubt; see the notes after the results.", "values": {"replaces": "Y", "heat_of_solution_from_its_element_eV": 1.62, "chemical_potential_of_the_replaced_atom_for_that_heat_from_its_element_eV": -0.45, "heat_of_solution_at_saturation_eV": 1.62, "change_of_volume_Å3_per_solute_atom": -11.6}, "structure": {"cell": {"a": 4.257, "b": 6.857, "c": 7.256}, "sites": [["Y", "4e", 0, 0.25, 0.0429], ["Cu", "8h", 0, 0.0522, 0.665]], "relaxed_in": "r²SCAN", "starting_structure": "a measured one from the Crystallography Open Database"}, "ground_state": {"method": "r²SCAN", "program": "dft", "energy_above_hull_meV_per_atom": 0, "magnetic_order": "none"}, "notes_on_the_results": {"notes": ["Its heat of solution on Y is 1.62 eV, counted from bcc Ta (space group Im-3m). That is for the growth of the host that favours the solute most, with a chemical potential, counted from the element at 0 K, of −0.45 eV for Y, in equilibrium with solid YCu₅ from the Materials Project. The heat would be 1.77 eV on Cu, in the growth that favours each. So those differences needn't be site preferences. The Ta prefers the site of Y to that of Cu by 0.27 eV where the host is grown poorest in Y, and the site of Cu to that of Y by 0.06 eV where it is poorest in Cu. None of the compounds of Ta that were calculated would form first in that growth, so the heat at saturation is the same. The higher the heat at saturation, the less dissolves.", "With the Ta on Y, relaxing moves the nearest atoms: 12 Cu by 0.08 to 0.24 Å inwards; 2 Y by 0.10 Å inwards. The Ta ends 0.06 Å off the site, and as nearest neighbours has 12 Cu at 2.77 to 3.01 Å and 2 Y at 3.38 Å. By the cell's stress and the host's bulk modulus, each atom of Ta would shrink the crystal by 11.6 Å³, or 66% of a mean atom's volume. For the fixed cell's strain, 0.03 eV has been taken off its energy there. For a large misfit, larger cells changed the heats by up to 0.2 eV in our three tests, and may change them by more. The Ta has next to no moment.", "On Cu the Ta would change the volume by +7.4 Å³, and has 4 Cu at 2.50 to 2.58 Å and 2 Y at 3.03 Å.", "No site between the atoms was calculated. Each cell was relaxed again after the Ta had been pushed 0.3 Å off its place, so that no symmetry could hold it. That gained no more than 0.02 eV. A lower form may still have been missed. Zero-point motion and the entropy of vibrations are left out.", "The remaining notes are on the crystal's structure and ground state.", "Learned potentials relaxed some other structures of this formula and put them higher, and DFT didn't calculate them, so one may still be lower."]}, "run_times": {"this_property": ["Choice of a supercell: 3 s on 16 vCPUs (AMD EPYC).", "r²SCAN single point (6 atoms, 1,728 k-points): 2.3 min on 4 vCPUs (Intel Xeon 6975P-C).", "r²SCAN single point, 6 runs: from 34 s (6 atoms, 1,728 k-points) to 3.2 min (48 atoms, 6×6×6 k-mesh) on 16 vCPUs (AMD EPYC), summing to 8.2 min.", "r²SCAN relaxation in a fixed cell, 6 runs (48 atoms, 16 k-points): from 30 s (4 steps) to 58 s (6 steps) on 16 vCPUs (AMD EPYC), summing to 4.5 min.", "Together these used 3.5 vCPU-hours.", "Its runs, timed or not, include those on the perfect crystal, but not any shared ones behind its elements' energies and its competing phases."]}}